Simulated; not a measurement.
{"formula": "C19H12F6O", "space_group": "Pc", "property": "orbital make-up of the electronic states", "method": {"name": "r²SCAN+rVV10, with Löwdin's projections of the states", "program": "our DFT code", "known_error": "In our tests on 61 crystals, our DFT code and VASP agreed within 0.05 eV on a centre and 1 point on a share nine times in ten, but another choice of orbitals often changes a share by 10 to 60% of itself, and typically moves a centre by 0.1 eV, or by 0.3 for an early metal's d and 0.7 for a metal's p."}, "notes": ["Our DFT code projects the states on free atoms' orbitals, made orthogonal by Löwdin's method, and our own script averages over energy, so counts and shares are approximate.", "A shell's centre is the mean energy of the middle 80% of its filled states, over all its element's atoms, and its marks are the means around their 10% and 90% points. Its count includes its share of the bonds, so a formally empty shell has one too.", "What a shell has below the lowest energy that is counted, as in the 2s bands of N, O and F, is left out, so its count can be short.", "Energies are from the valence-band top, and states are counted down to −12 eV. A shell may have gaps between its marks, so its centre is a mean and needn't be a level. Weight in a distant band can pull a mark far out, and the centre too.", "The shares of the highest filled and the lowest empty state are means over any states that are degenerate with them. Those within 0.3 eV can differ, since a flatter band nearby can outweigh that state.", "The rest of the states lies in shells that aren't named, such as most elements' outer s, or in no orbital, as between the atoms."], "caution": "The crystal's structure or ground state is in some doubt; see the notes after the results.", "values": {"filled_shells": {"C 2p": {"electrons_per_atom": 2.7, "centre_eV": -5.09, "lower_mark_eV": -9.9, "upper_mark_eV": -1.2}, "H 1s": {"electrons_per_atom": 0.7, "centre_eV": -5.8, "lower_mark_eV": -9.7, "upper_mark_eV": -3.1}, "O 2p": {"electrons_per_atom": 4.6, "centre_eV": -2.79, "lower_mark_eV": -6.2, "upper_mark_eV": -0.4}, "F 2p": {"electrons_per_atom": 5.1, "centre_eV": -6.32, "lower_mark_eV": -9.8, "upper_mark_eV": -4.5}}, "shares_within_0.3_eV_of_the_valence_band_top_percent": {"C 2p": 94, "O 2p": 5, "the rest": 1}, "shares_within_0.3_eV_of_the_conduction_band_bottom_percent": {"C 2p": 82, "O 2p": 15, "F 2p": 1, "the rest": 3}, "shares_of_the_highest_filled_state_percent": {"C 2p": 99, "F 2p": 1, "the rest": 1}, "shares_of_the_lowest_empty_state_percent": {"C 2p": 80, "O 2p": 16, "F 2p": 1, "the rest": 3}}, "structure": {"cell": {"a": 10.987, "b": 4.62, "c": 14.941, "beta": 101.11}, "sites": [["C", "2a", 0, 0.0069, 0], ["C", "2a", 0.049, 0.1323, 0.5776], ["C", "2a", 0.15, 0.3441, 0.579], ["C", "2a", 0.1924, 0.4955, 0.6661], ["C", "2a", 0.2664, 0.0964, 0.3234], ["C", "2a", 0.2862, 0.3134, 0.1744], ["C", "2a", 0.3077, 0.0861, 0.8965], ["C", "2a", 0.3341, 0.1361, 0.2537], ["C", "2a", 0.4189, 0.2347, 0.9022], ["C", "2a", 0.4481, -0.0121, 0.2619], ["C", "2a", 0.4892, 0.1947, 0.8353], ["C", "2a", 0.528, 0.0268, 0.1921], ["C", "2a", 0.7124, 0.3568, 0.4674], ["C", "2a", 0.7481, 0.4991, 0.0498], ["C", "2a", 0.7698, 0.4232, 0.3949], ["C", "2a", 0.8408, 0.2916, 0.0597], ["C", "2a", 0.8624, 0.3677, 0.9046], ["C", "2a", 0.9012, 0.2211, 0.9881], ["C", "2a", 0.923, 0.3086, 0.8247], ["H", "2a", 0.0175, 0.0957, 0.6412], ["H", "2a", 0.0402, 0.0488, 0.4414], ["H", "2a", 0.1461, 0.4463, 0.7221], ["H", "2a", 0.1789, 0.208, 0.3195], ["H", "2a", 0.2525, 0.1162, 0.9484], ["H", "2a", 0.328, 0.2893, 0.1146], ["H", "2a", 0.4503, 0.3822, 0.9584], ["H", "2a", 0.5765, 0.3067, 0.8399], ["H", "2a", 0.6402, 0.1934, 0.4593], ["H", "2a", 0.7038, 0.549, 0.1066], ["H", "2a", 0.7427, 0.3119, 0.3304], ["H", "2a", 0.8666, 0.1802, 0.1243], ["O", "2a", 0.1948, 0.3926, 0.5111], ["F", "2a", 0.0447, 0.3772, 0.8425], ["F", "2a", 0.478, 0.0876, 0.61], ["F", "2a", 0.5496, 0.3101, 0.1771], ["F", "2a", 0.6409, 0.0963, 0.7175], ["F", "2a", 0.8714, 0.4589, 0.7501], ["F", "2a", 0.9168, 0.0263, 0.7989]], "relaxed_in": "r²SCAN+rVV10", "starting_structure": "a measured one from the Crystallography Open Database"}, "ground_state": {"method": "r²SCAN+rVV10", "program": "our DFT code", "energy_above_hull_meV_per_atom": 256, "magnetic_order": "none"}, "notes_on_the_results": {"notes": ["The remaining notes are on the crystal's structure and ground state.", "Its volume ends 8% smaller than in the measured structure from which it began. The calculation leaves out thermal and zero-point expansion.", "In our tests on crystals of molecules, so narrow a gap in r²SCAN+rVV10 was typically 25 to 40% narrower than HSE06's, which may itself be too narrow."]}, "run_times": {"this_property": ["Our DFT code, r²SCAN+rVV10 single point with density of states (76 atoms, 54 k-points, 288-point k-mesh for the density of states): 8.1 min on 16 vCPUs (Intel Xeon)."]}}